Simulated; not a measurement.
{"formula": "C5H5O3N", "space_group": "P-1", "property": "spin–orbit splittings at the band edges", "method": {"name": "r²SCAN with spin–orbit coupling", "program": "dft", "known_error": "In our tests on 11 semiconductors with no atom heavier than tellurium, r²SCAN's split-off energies were typically 5% under the measured ones (in Carrier and Wei, arXiv:cond-mat/0403409), while its gaps are usually too narrow, and its spin splittings have had only one test against measurement (Sakano et al., arXiv:1205.3005)."}, "notes": ["The bands, and so the gap, were made self-consistent with spin–orbit coupling, with no atom moved.", "The crystal has an inversion, which with time reversal keeps every level twofold, so no band's spins are split.", "Coordinates of k are in the reciprocal axes of the conventional cell.", "The remaining notes are on the crystal's structure and ground state.", "In a crystal of molecules, the gap in r²SCAN+rVV10 was typically 35 to 45% narrower than by G₀W₀ in our tests."], "values": {"r²SCAN_gap_without_the_coupling_eV": 3.66, "r²SCAN_gap_with_the_coupling_eV": 3.66, "valence_top_at": "near k = (0.48, 0.44, −0.08)", "conduction_bottom_at": "Γ", "valence_spin_splitting_meV": 0, "valence_spin_splitting_coefficient_α_eV_Å": 0, "conduction_spin_splitting_meV": 0, "conduction_spin_splitting_coefficient_α_eV_Å": 0}, "structure": {"cell": {"a": 4.72, "b": 5.574, "c": 10.104, "alpha": 83.45, "beta": 76.79, "gamma": 78.32}, "sites": [["C", "2i", 0.0199, 0.4633, 0.2411], ["C", "2i", 0.0517, 0.2827, 0.7941], ["C", "2i", 0.1986, 0.4495, 0.3311], ["C", "2i", 0.2452, 0.1555, 0.8861], ["C", "2i", 0.3524, 0.2473, 0.4108], ["H", "2i", 0.0483, 0.6852, 0.7957], ["H", "2i", 0.2325, 0.0951, 0.4307], ["H", "2i", 0.3684, 0.3088, 0.507], ["H", "2i", 0.4237, 0.82, 0.6454], ["H", "2i", 0.4808, 0.2118, 1.0063], ["O", "2i", 0.2319, 0.68, 0.3474], ["O", "2i", 0.3027, 0.9299, 0.9015], ["O", "2i", 0.3454, 0.3067, 0.9457], ["N", "2i", 0.0722, 0.8496, 0.2685]], "relaxed_in": "r²SCAN+rVV10", "starting_structure": "a measured one from the Crystallography Open Database"}, "ground_state": {"method": "r²SCAN+rVV10", "program": "dft", "energy_above_hull_meV_per_atom": 316, "magnetic_order": "none"}, "notes_on_the_results": {"notes": ["Without the coupling, neither edge is a threefold level that lies clear of the other bands, so no split-off energy is given.", "The remaining notes are on the crystal's structure and ground state.", "Its volume ends 10% smaller than in the measured structure from which it began. The calculation leaves out thermal and zero-point expansion.", "Another structure of this formula, a measured one (COD 2223524) in space group P2_1/c, made of separate C₅H₅O₃N molecules whose atoms are bonded differently, lies 133 meV per atom below the crystal."]}, "run_times": {"this_property": ["r²SCAN single point (28 atoms, 40 k-points): 11 s on 4 vCPUs (Intel Xeon).", "r²SCAN single point (28 atoms, 168 k-points): 12 s on 16 vCPUs (AMD EPYC).", "r²SCAN single point with band energies, 3 runs (28 atoms, 40 k-points): from 7 s (bands at 15 k-points) to 11 s (bands at 135 k-points) on 16 vCPUs (AMD EPYC), summing to 26 s.", "r²SCAN+SOC single point with band energies (28 atoms, 40 k-points, with a search for the band edges over many further k-points): 13 s on 16 vCPUs (AMD EPYC).", "Together these used 14 vCPU-minutes."]}}